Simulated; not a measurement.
{"formula": "Ca2HfO4", "space_group": "Pbam", "property": "point defect", "of": {"defect": "Nb on Hf's site"}, "method": {"name": "r²SCAN supercell at one k-point, searched from several starting structures in PBEsol, relaxed in VASP, given its energies by single points in our DFT code, corrected for its size, and set against HSE06's band edges", "program": "VASP 6.6.1 for the supercells' structures, with our DFT code for their energies, our DFT code for the band edges and the permittivity, and pydefect 0.10.1 for the correction", "known_error": "Twenty donors' levels were 0.15 eV from measured ones on average, but the seven deeper than 0.1 eV were 0.4 off and the worst 1.4; formation energies were 0.5 eV off for Schottky and Frenkel pairs, nearly all in halides, and a like calculation of neutral oxygen vacancies was 0.8 eV off. All those tests but the oxygen vacancies' had VASP's energies for the supercells, and not our DFT code's. The cells weren't relaxed again in our DFT code, which would usually change the energies only slightly. A capture's relaxation and emission peak are more sensitive to that."}, "notes": ["Charges from +1 to −1 were calculated, in a supercell of 84 atoms whose images lie 11.3 Å apart. There, at one mean-value k-point, away from Γ, VASP relaxed twelve defect structures with PBEsol, and then, with r²SCAN, the best at each charge that the defect held. A relaxation stops, often at its first step in the second functional, once it is predicted to gain under 4 meV more in the first or 8 meV in the second, and that gain is counted. One that runs out of steps may have up to 50 meV left. The size correction (after Kumagai and Oba) uses a static permittivity of 12 to 23 by axis.", "Where Nb has a partly filled d or f shell, its levels are less sure, since r²SCAN misplaces such a shell.", "Each charge's spin was chosen at a k-point that splits degenerate levels, and in PBEsol unless another came close there, so a higher one may be the true one. Only the nearest neighbours are listed, so longer bonds may be left out. HSE06 often makes so wide a gap too narrow, by a few tenths of an eV or, in the widest, by over 2 eV, so levels may lie further from one edge or both than is given, and one just inside the true gap may be missed. The edges' error also passes into the formation energies of charged states, and of those with a shallow or localised carrier.", "The remaining notes are on the crystal's structure and ground state.", "The gap in r²SCAN is typically 20 to 30% too narrow, by our tests."], "caution": "The crystal's structure or ground state is in some doubt; see the notes after the results.", "values": {"host_band_gap_eV": 5.47, "stable_charges": [1, 0, -1], "transition_levels": [{"charges": "+1/0", "above_valence_band_eV": 3.94, "below_conduction_band_eV": 1.52}, {"charges": "0/-1", "above_valence_band_eV": 4.93, "below_conduction_band_eV": 0.54}], "formation_energy_with_fermi_level_at_valence_band_top_eV": {"+1": -3.43, "0": 0.51, "-1": 5.44}, "formation_energy_with_fermi_level_in_mid_gap_eV": -0.7, "growth_for_these_energies": {"favours_the_defect": "most", "chemical_potentials_from_elements_at_0_K_eV": {"Nb": -0.39, "Hf": -2.98}, "in_equilibrium_with": ["solid CaO from the Materials Project", "solid CaHfO₃ from the Materials Project", "solid CaNb₂O₄ from the Materials Project", "solid Ca₄Nb₂O₉ from the Materials Project"]}, "unpaired_electrons": {"+1": 0, "0": 1, "-1": 2}, "capture_of_a_carrier": {"charge_before": 0, "captures": "hole", "zero_phonon_line_eV": 3.94, "relaxation_energy_eV": 1.23, "mean_phonon_energy_meV": 66, "huang_rhys_factor": null, "classical_barrier_to_nonradiative_capture_eV": null, "emission_peak_if_radiative_eV": 2.71, "emission_width_at_300_K_eV": 0.73}}, "structure": {"cell": {"a": 5.709, "b": 9.847, "c": 3.263}, "sites": [["Ca", "4g", 0.0668, 0.3195, 0], ["Hf", "2b", 0, 0, 0.5], ["O", "4g", 0.2278, 0.0444, 0], ["O", "4h", 0.1378, 0.8065, 0.5]], "relaxed_in": "r²SCAN", "starting_structure": "a calculated one from the Materials Project"}, "ground_state": {"method": "r²SCAN", "program": "our DFT code", "energy_above_hull_meV_per_atom": 3, "magnetic_order": "none"}, "notes_on_the_results": {"notes": ["Aligned by the mean electrostatic potential, HSE06's valence-band top lies 0.73 eV below r²SCAN's, and its conduction-band bottom 0.34 eV above r²SCAN's, whose gap is 4.40 eV with the supercell's settings. These values leave out spin–orbit coupling, which hardly changes the ground state's gap. Unless it is said below, a deep level stays put while those edges move, so its depth changes by that edge's shift.", "The formation energies and levels are from single points in our DFT code with r²SCAN, at the same k-point, on the structures that VASP relaxed: the perfect cell's and the defect's at charges of +1, 0 and −1. The elements' energies are our DFT code's too, as the chemical potentials are. The structures, the spins, the orbitals that decide which states count and the relaxation that follows a capture are VASP's. So are r²SCAN's own gap and band edges above, and the energy by which the perfect crystal traps a carrier, which therefore compares only roughly with the energies here.", "At a charge of +1, it has 6 O at 1.99 to 2.06 Å, where Hf had 6 O at 2.06 to 2.13 Å. At a charge of 0, with one unpaired electron and 83% of the atoms' spin on one Nb, it has 6 O at 2.00 to 2.18 Å, where Hf had 6 O at 2.06 to 2.13 Å. At a charge of −1, with two unpaired electrons and 88% of the atoms' spin on one Nb, it has 6 O at 2.12 to 2.26 Å, where Hf had 6 O at 2.06 to 2.13 Å.", "These energies put the crystal 3 meV per atom above its competing phases of other formulas, which is within the functional's error, so it is taken as level with them, which narrows the chemical potentials' range or fixes them.", "At a charge of 0 the defect can capture a hole from the valence-band top, which frees 3.94 eV. The atoms then move, by 1.4 amu^½ Å in mass-weighted distance, and give 1.23 eV to phonons, so the emission peaks at 2.71 eV. Of that relaxation, 0.41 eV is the correction for the cell's size, mostly for the ions' polarisation beyond it. The motion and its forces are only those within the cell. By the forces that set off that motion, the phonons' mean energy is 66 meV. That makes the band 0.67 eV wide at half its height in the cold, and 0.73 eV at 300 K. The classical barrier to capture and the Huang–Rhys factor are too sensitive to the small forces that were left on the initial structure to be given. Any error in HSE06's gap passes into these energies. Stiff modes rule the phonons' mean energy, so a Huang–Rhys factor made from it would be a lower bound. This isn't the light of a transition within Nb's own d or f shells, which wasn't calculated. The hole is taken from its band's edge, though by this method it first traps itself in this crystal, by 0.45 eV, which would lower the zero-phonon line by as much. In our tests in GaN, this method's emission peaks were 0.15 to 0.9 eV too low.", "O₂ is taken as no richer than at 1000 K and 1 bar, and all else is at 0 K. With the Fermi level less than 3.43 eV above the valence-band top, or less than 0.03 eV below the conduction-band bottom, its energy is below zero, so it would form until it had pushed the Fermi level back.", "The remaining notes are on the crystal's structure and ground state.", "Learned potentials relaxed some other structures of this formula and put them higher, and DFT didn't calculate them, so one may still be lower."]}, "run_times": {"this_property": ["Our DFT code, r²SCAN single point, 5 runs: from 6 s (14 atoms, 60 k-points) to 3.5 min (84 atoms, 1 k-point, spin-polarised, charged cell) on 4 vCPUs, summing to 7.5 min.", "Our DFT code, HSE06 single point with band energies (14 atoms, 30 k-points, bands at 2 k-points): 39 s on 16 vCPUs (AMD EPYC).", "Our DFT code, r²SCAN single point with band energies (14 atoms, 135 k-points, bands at 4 k-points): 11 s on 4 vCPUs (AMD EPYC).", "Our DFT code, r²SCAN DFPT Γ-point phonons, permittivity and Born charges with their ground state (14 atoms, 60 k-points, further k-points of its own for the field's response): 1.9 min on 4 vCPUs (Intel Xeon 6975P-C).", "pydefect, finite-size charge corrections, 14 runs: 2 to 4 s each on 4 vCPUs, summing to 35 s.", "Its runs, timed or not, include those on the perfect crystal, and any on an element, but not those behind its hull of competing phases."]}}